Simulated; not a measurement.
{"formula": "K3LuCl6", "space_group": "R-3", "property": "spin–orbit splittings at the band edges", "method": {"name": "r²SCAN with spin–orbit coupling", "program": "dft", "known_error": "In our tests on 11 semiconductors with no atom heavier than tellurium, r²SCAN's split-off energies were typically 5% under the measured ones (in Carrier and Wei, arXiv:cond-mat/0403409), while its gaps are usually too narrow, and its spin splittings have had only one test against measurement (Sakano et al., arXiv:1205.3005)."}, "notes": ["The bands, and so the gap, were made self-consistent with spin–orbit coupling, with no atom moved.", "The crystal has an inversion, which with time reversal keeps every level twofold, so no band's spins are split.", "The remaining notes are on the crystal's structure and ground state.", "The gap of a halide in r²SCAN+rVV10 is typically 25 to 35% too narrow, by our tests."], "caution": "Some of these results are doubtful; see the notes after them.", "values": {"r²SCAN_gap_without_the_coupling_eV": 5.99, "r²SCAN_gap_with_the_coupling_eV": 5.96, "valence_top_at": "Γ", "conduction_bottom_at": "Γ", "valence_spin_splitting_meV": 0, "valence_spin_splitting_coefficient_α_eV_Å": 0, "conduction_spin_splitting_meV": 0, "conduction_spin_splitting_coefficient_α_eV_Å": 0}, "structure": {"cell": {"a": 7.732, "c": 17.858}, "sites": [["K", "3a", 0, 0, 0], ["K", "6c", 0, 0, 0.2733], ["Lu", "3b", 0, 0, 0.5], ["Cl", "18f", 0.0402, 0.2892, 0.584]], "relaxed_in": "r²SCAN+rVV10", "starting_structure": "a calculated one from the Alexandria database"}, "ground_state": {"method": "r²SCAN+rVV10", "program": "dft", "energy_above_hull_meV_per_atom": 25, "magnetic_order": "none"}, "notes_on_the_results": {"notes": ["Without the coupling, the valence edge at Γ has three levels within 153 meV. With it, the second pair of levels there lies 133 meV lower than the first, and the third 199 meV lower. The closest fit to one threefold level has a split-off energy of 87 meV. That doesn't count as a value, since without the coupling another level lies only 51 meV beyond them, and may be among those pairs.", "Without the coupling, the conduction edge isn't a threefold level that lies clear of the other bands, so it gets no split-off energy.", "The remaining notes are on the crystal's structure and ground state.", "The crystal lies 25 meV per atom above another structure of this formula, one built by analogy with a form of K₃TmCl₆, in space group P2_1/c."]}, "run_times": {"this_property": ["r²SCAN single point, 2 runs (10 atoms): 9 s (3×3×3 k-mesh) and 16 s (5×5×5 k-mesh) on 4 vCPUs (Intel Xeon).", "r²SCAN single point with band energies, 2 runs (10 atoms, 3×3×3 k-mesh): 6 s (bands at 3 k-points) and 16 s (bands at 46 k-points) on 4 vCPUs (Intel Xeon).", "r²SCAN+SOC single point with band energies (10 atoms, 3×3×3 k-mesh, with a search for the band edges over many further k-points): 9 s on 16 vCPUs (Intel Xeon).", "Together these used 5.5 vCPU-minutes."]}}